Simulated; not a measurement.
{"formula": "ZrTiMoO6", "space_group": "Pc", "property": "relaxed structure and formation energy", "method": {"name": "r²SCAN+U (U = 1.4 eV on Ti and 2.7 eV on Mo)", "program": "dft", "known_error": "On oxides and halides with a U in our tests, it missed measured formation enthalpies by 0.03 eV per atom and volumes by 1% on average. Its competing phases and elements may have used one too. Put on one zero, their energies agreed within 0.13 meV per atom in nine of ten, but about one magnetic run in fifty ended in another state."}, "notes": ["A learned potential took the relaxation's first steps, and DFT finished it. No distortion of lower symmetry was looked for, except any that an order of spins or orbitals brings, so the crystal may be unstable against one.", "The hull is built from a list of measured and predicted phases of these elements, in the same method. Most of those were relaxed by a learned potential and then loosely by DFT, which in a few left the potential's cell as it was.", "The energies of the metals with a U, and of O₂, F₂ and Cl₂, each have a shift that is fitted to measured formation enthalpies.", "A label such as O1 counts that element's sites, in the structure's order.", "Our list of phases has no other structure of this formula, so none was compared.", "The gap in r²SCAN+U may be too narrow, but a U on Mo or W can also open a gap in a crystal that is really a metal.", "r²SCAN+U can choose the wrong magnetic order, or give one to a crystal that really has none.", "With a U, an order of the d orbitals can distort a crystal far more than it really does."], "caution": "Some of these results are doubtful; see the notes after them.", "values": {"formation_energy_eV_per_atom": -3.004, "energy_above_hull_meV_per_atom": 61, "band_gap_eV": 1.15, "gap_is_direct": true, "least_direct_gap_eV": 1.15, "density_g_per_cm3": 5.25, "volume_Å3_per_atom": 11.64, "magnetic_order": "ferromagnetic", "kind_of_order_is_decided_in_this_method": false, "net_moment_μB_per_formula_unit": 2.0, "dimensions_of_bonding": 3, "is_polar": true, "nearest_neighbours_Å": {"Ti–O": 1.92, "Mo–O": 2.01, "Zr–O": 2.07}, "neighbours": {"Zr": "6 O at 2.07 to 2.11 Å [ZrO₆ octahedron, angles 77 to 102°]", "Ti": "6 O at 1.92 to 2.04 Å [TiO₆ octahedron, angles 79 to 99°]", "Mo": "6 O at 2.01 to 2.10 Å [MoO₆ octahedron, angles 76 to 101°]", "O1, O2, O3, O4, O5 and O6": "1 Ti at 1.92 to 2.04 Å, 1 Zr at 2.07 to 2.11 Å and 1 Mo at 2.01 to 2.10 Å"}, "shortest_distances_of_other_pairs_Å": {"Zr–Mo": 3.12, "Ti–Mo": 3.13, "Zr–Ti": 3.14}, "lowest_mixture_of_other_formulas": [{"formula": "MoO2", "space_group": "P4_2/mnm", "share_of_atoms": 0.333, "formation_energy_eV_per_atom": -2.052, "structure_is_from": "the Materials Project"}, {"formula": "TiO2", "space_group": "I4_1/amd", "share_of_atoms": 0.333, "formation_energy_eV_per_atom": -3.301, "structure_is_from": "the Materials Project"}, {"formula": "ZrO2", "space_group": "P2_1/c", "share_of_atoms": 0.333, "formation_energy_eV_per_atom": -3.841, "structure_is_from": "the Materials Project"}], "energy_above_that_mixture_meV_per_atom": 61}, "structure": {"cell": {"a": 4.721, "b": 4.727, "c": 10.459, "beta": 116.15}, "sites": [["Zr", "2a", 0, 0.2488, 0], ["Ti", "2a", 0.3245, 0.2521, 0.3345], ["Mo", "2a", 0.6658, 0.2478, 0.6679], ["O", "2a", 0.0399, 0.0386, 0.8341], ["O", "2a", 0.3046, 0.4444, 0.4929], ["O", "2a", 0.3718, 0.0534, 0.1754], ["O", "2a", 0.6278, 0.4473, 0.8291], ["O", "2a", 0.6852, 0.069, 0.4979], ["O", "2a", 0.979, 0.447, 0.1764]], "relaxed_in": "r²SCAN+U (U = 1.4 eV on Ti and 2.7 eV on Mo)", "before_relaxation": {"source": "a calculated one from the Alexandria database", "space_group": "P4_2nm", "cell": {"a": 4.787, "c": 9.467}, "sites": [["Zr", "2a", 0, 0, 0], ["Ti", "2a", 0, 0, 0.337], ["Mo", "2a", 0, 0, 0.6692], ["O", "4c", 0.189, 0.189, 0.4949], ["O", "4c", 0.1972, 0.1972, 0.1764], ["O", "4c", 0.2073, 0.2073, 0.8319]]}}, "notes_on_the_results": {"notes": ["Opposed spins lay about as low or lower in the rougher runs, and that order may not have been relaxed in the structure by which parallel spins then gained, so the kind of order isn't decided.", "The crystal's relaxation began in space group P4_2nm with 18 atoms in the primitive cell, and didn't keep that symmetry.", "Through its 6 O, Zr shares edges with 1 Ti and 1 Mo, and corners with 4 Ti and 4 Mo. Through its 6 O, Ti shares edges with 1 Zr and 1 Mo, and corners with 4 Zr and 4 Mo. Through its 6 O, Mo shares edges with 1 Zr and 1 Ti, and corners with 4 Zr and 4 Ti.", "The formation energy is relative to ω-Zr (not its usual form), Ti's fitted energy, Mo's fitted energy and O₂'s fitted energy.", "The TiO₂ in the mixture lies 8 meV per atom below its usual form, which is in space group P4_2/mnm (COD 9001681).", "The gap depends on the magnetic order: on the k-points of the final runs in r²SCAN+U, an order with opposed spins at +1.4 meV per Mo has a gap about 0.4 eV wider than the given order's.", "Occupations of the d shells' natural orbitals, out of 1 for each spin, with U = 2.7 eV on Mo and 1.4 eV on Ti: Ti, majority 0.30 × 2, 0.19, 0.17, 0.13 and minority 0.29, 0.28, 0.16, 0.15, 0.13; Mo, majority 0.97, 0.96, 0.37, 0.33, 0.28 and minority 0.33, 0.31, 0.20, 0.15, 0.13.", "The electrons with a U may settle in several states, and this is the lowest that a search found in this cell. The orbitals with a U have less symmetry than the starting structure, and the atoms were free to follow.", "The band gap is direct, at the zone-boundary point k = (0.5, 0, 0). Both edges of the gap belong to the majority spin. Here k is in the reciprocal axes of the conventional cell."]}, "run_times": {"relaxation_and_ground_state": ["The learned potential PET-MAD, first guess at the structure, which DFT may not use (18 atoms): 15 s on 4 vCPUs (AMD EPYC).", "r²SCAN+U single point, 17 runs: from 11 s (18 atoms, 75 k-points, light settings) to 57 s (18 atoms, 192 k-points, spin-polarised) on 4 vCPUs (AMD EPYC), summing to 8.5 min.", "r²SCAN+U single point, 23 runs (spin-polarised): from 12 s (36 atoms, 24 k-points, light settings) to 83 s (36 atoms, 96 k-points) on 16 vCPUs (AMD EPYC), summing to 11 min.", "r²SCAN+U search for the lowest filling of the orbitals, 3 runs (spin-polarised, light settings): from 46 s (18 atoms, 18 k-points) to 54 s (18 atoms, 12 k-points) on 4 vCPUs (AMD EPYC), summing to 2.5 min.", "r²SCAN+U relaxation, 9 runs: from 18 s (18 atoms, 180 k-points, 2 steps) to 4.4 min (36 atoms, 96 k-points, spin-polarised, 11 steps) on 16 vCPUs (AMD EPYC), summing to 12 min.", "r²SCAN+U single point with band energies, 3 runs (18 atoms, 180 k-points, spin-polarised): from 29 s (bands at 24 k-points) to 40 s (bands at 115 k-points) on 16 vCPUs (AMD EPYC), summing to 1.7 min.", "Together these used 7.5 vCPU-hours."]}}